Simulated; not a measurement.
{"formula": "LaNbO4", "space_group": "I4_1/a", "property": "doping limits", "method": {"name": "r²SCAN supercells of the charged native defects, at one k-point, relaxed in VASP, given their energies by single points in our DFT code, corrected for their size, and set against HSE06's band edges", "program": "VASP 6.6.1 for the supercells' structures, with our DFT code for their energies, our DFT code for the band edges and the permittivity, and pydefect 0.10.1 for the correction", "known_error": "Where two crystals' limits differed by 0.75 eV or more, the one with the lower value had reached the higher measured carrier density in 26 of 26 p-type pairs, mostly against three oxides, and 36 of 47 n-type ones, and in wide gaps the limits can be too hopeful by 0.7 eV or more. Those tests had VASP's energies for the supercells, and not our DFT code's. The cells weren't relaxed again in our DFT code, which would usually change the energies only slightly."}, "notes": ["The limits are from vacancies of La, Nb and O; the vacancy of a whole NbO₄ ion; interstitial La, Nb and O; the antisites O on La, O on Nb, La on O, Nb on O, Nb on La and La on Nb. Net charges are in brackets, with any spin. With its electrons paired, each is taken at its usual charges, or, if it has none, at growing charges of both signs, up to one that is too great for it, and beyond 4 only as far as its ions' full charges lead. Unpaired electrons are tried where one of those states has a level for them. A listed state needn't be the defect's stable one anywhere in the gap, and at a high charge may include carriers that the host traps beside it. No molecular ion was calculated as an interstitial. The supercell has 60 atoms, and its images lie 10.3 Å apart. There, at one mean-value k-point, away from Γ, VASP relaxed 85 defect structures with PBEsol, and then, with r²SCAN, each defect's best at each charge that it held. A relaxation stops, often at its first step in the second functional, once it is predicted to gain under 4 meV more in the first or 8 meV in the second, and that gain is counted. One that runs out of steps may have up to 50 meV left. The size correction (after Kumagai and Oba) uses a static permittivity of 13.6 to 18.4 by axis.", "A limit is the Fermi level at which the first of these native defects costs nothing, and says nothing of whether a dopant dissolves or is shallow.", "Aligned by the mean electrostatic potential, HSE06's valence-band top lies 0.69 eV below r²SCAN's, and its conduction-band bottom 0.45 eV above r²SCAN's, whose gap is 4.63 eV with the supercell's settings. HSE06 can make a gap this wide too narrow, and both limits too hopeful. In our tests the limits were up to 0.7 eV too hopeful in main-group oxides and nitrides, and the gaps fell shortest in salts, while those of titanates and a tantalate were about right. The chemical potentials are bounded by the crystal's competing phases, calculated in our DFT code with r²SCAN at 0 K, and by O₂ at 1000 K and 1 bar, with free energies from CODATA and the NIST-JANAF tables. Any lower form of its own formula is ignored.", "The remaining notes are on the crystal's structure and ground state.", "In a wide-gap oxide of Ti, V, Nb, Ta, Mo or W, the gap in r²SCAN is typically 0 to 15% below the measured edge of absorption, by our tests."], "structure": {"origin_choice": 2, "cell": {"a": 5.406, "c": 11.625}, "sites": [["La", "4a", 0, 0.25, 0.125], ["Nb", "4b", 0, 0.25, 0.625], ["O", "16f", 0.1609, 0.0067, 0.7109]], "relaxed_in": "r²SCAN", "starting_structure": "a calculated one from the Materials Project"}, "values": {"host_band_gap_eV": 5.78, "p_type_limit_above_valence_band_eV": 1.28, "n_type_limit_below_conduction_band_eV": 0.77, "growth_for_these_limits": "the best for each doping"}, "ground_state": {"method": "r²SCAN", "program": "our DFT code", "energy_above_hull_meV_per_atom": 0, "magnetic_order": "none"}, "notes_on_the_results": {"notes": ["The formation energies and limits are from single points in our DFT code with r²SCAN, at the same k-point, on the structures that VASP relaxed in that functional. The elements' energies are our DFT code's too, as the chemical potentials are. The structures, the spins and the orbitals that decide which states count are VASP's. So are r²SCAN's own gap and band edges above.", "p-type limit: 1.28 eV, counted from the valence-band top into the gap. With the Fermi level there, the NbO₄ vacancy (3+) and Nb on La (2+) cost nothing. This is in the growth that favours p-type doping most, with chemical potentials, counted from the elements at 0 K, of −8.53 eV for La, −7.61 eV for Nb and −1.10 eV for O, in equilibrium with O₂ gas at 1000 K and 1 bar.", "In that growth, with the Fermi level at the valence-band top, the formation energies, in the order in which the donors would pin it, are −3.83 eV for the NbO₄ vacancy (3+), −2.55 eV for Nb on La (2+), −2.49 eV for the O vacancy (2+), −6.09 eV for interstitial Nb (5+), −3.44 eV for interstitial Nb (4+, spin 1/2), −2.31 eV for Nb on La (3+, spin 1/2), an uncertain amount for Nb on O (6+, spin 1/2), −2.46 eV for La on O (5+), an uncertain amount for Nb on O (5+), 0.12 eV for interstitial La (3+), 0.88 eV for La on O (4+, spin 1/2), 1.18 eV for Nb on O (4+, spin 1/2), 2.72 eV for O on Nb (4+, spin 3/2), 0.73 eV for Nb on La (+, spin 1/2), 3.96 eV for O on Nb (3+), 3.96 eV for Nb on O (3+), 4.56 eV for La on O (3+), 3.71 eV for interstitial La (2+, spin 1/2), 4.60 eV for O on Nb (2+, spin 1/2), 7.20 eV for Nb on O (2+, spin 1/2), 8.40 eV for La on O (2+, spin 1/2), 6.49 eV for O on Nb (+, spin 1), 8.19 eV for O on La (+), 11.04 eV for Nb on O (+) and 12.75 eV for La on O (+, spin 1). Where an amount is called uncertain, the potentials at the distant atoms, on which its correction for the supercell's size is aligned, disagree among themselves. The energy of the O vacancy (+) isn't given, since its structure may not be the lowest. Where a defect costs more at a greater charge, by these energies it never takes that charge with the Fermi level in the gap. For a lower form of O on Nb (3+) and Nb on O (7+) there is only a rough estimate from PBEsol, by which each would pin the Fermi level later. Around the NbO₄ vacancy (3+), its 8 nearest La (at first 3.82 to 3.97 Å away) move about 0.05 Å outwards, and its 4 nearest Nb (at first 3.97 Å away) move by under 0.05 Å on average, counted from where the ion's middle was.", "n-type limit: 0.77 eV, counted from the conduction-band bottom into the gap. With the Fermi level there, the La vacancy (3−) and La on Nb (2−) cost nothing. This is in the growth that favours n-type doping most, with chemical potentials, counted from the elements at 0 K, of −4.18 eV for La, −0.79 eV for Nb and −3.89 eV for O, in equilibrium with solid LaNb₃O₆ from our own calculations. The limit depends on how stable solid LaNb₃O₆ really is, for which only a predicted structure was used.", "In that growth, with the Fermi level at the conduction-band bottom, the formation energies, in the order in which the acceptors would pin it, are −2.30 eV for the La vacancy (3−), −1.54 eV for La on Nb (2−), −1.36 eV for interstitial O (2−), −2.96 eV for O on La (5−), −2.69 eV for the Nb vacancy (5−), −1.59 eV for interstitial O (3−, spin 1/2), 0.20 eV for O on La (4−, spin 1/2), 2.16 eV for O on Nb (5−), 4.56 eV for O on Nb (4−, spin 1/2), 3.65 eV for O on La (3−), 3.96 eV for Nb on O (3−), 4.03 eV for Nb on O (2−, spin 1/2), 2.12 eV for interstitial O (−, spin 1/2), 7.27 eV for O on Nb (3−), 7.42 eV for La on O (3−), 6.44 eV for O on La (2−, spin 1/2), 7.82 eV for La on O (2−, spin 1/2), 4.73 eV for Nb on O (−), 10.11 eV for O on Nb (2−, spin 1/2), 8.56 eV for La on O (−, spin 1), 10.27 eV for O on La (−) and 14.33 eV for O on Nb (−). For O on Nb (7−) there is only a rough estimate from PBEsol, by which it would pin the Fermi level later. Around the La vacancy (3−), its 8 nearest O (at first 2.51 Å away) move about 0.2 Å outwards.", "O on La (3+), O on La (2+) and La on O (6+) are left out, since each doesn't hold that charge here, and takes electrons from the valence band or from distant atoms. Whether a defect holds a charge was tested only in PBEsol or r²SCAN, so a state that is left out might be held with the Fermi level between r²SCAN's band edge and HSE06's. A hole or an electron in a wide orbital that is made of a band's own states is taken to move with that band's edge from r²SCAN to HSE06. The formation energies above include that change, which is 1.39 eV for O on La (+) and 0.69 eV for Nb on La (3+, spin 1/2)."]}, "run_times": {"this_property": ["Our DFT code, r²SCAN single point, 50 runs: from 7 s (12 atoms, 75 k-points) to 1.7 min (59 atoms, 1 k-point, spin-polarised, charged cell) on 4 vCPUs, summing to 43 min.", "Our DFT code, HSE06 single point with band energies (12 atoms, 32 k-points, bands at 4 k-points): 38 s on 16 vCPUs (AMD EPYC).", "Our DFT code, r²SCAN single point with band energies (12 atoms, 128 k-points, bands at 4 k-points): 9 s on 4 vCPUs (AMD EPYC).", "Our DFT code, r²SCAN DFPT Γ-point phonons, permittivity and Born charges with their ground state (12 atoms, 75 k-points, further k-points of its own for the field's response): 29 s on 16 vCPUs (AMD EPYC).", "pydefect, finite-size charge corrections, 137 runs: 2 to 4 s each on 4 vCPUs, summing to 5.7 min.", "Its runs, timed or not, include those on the perfect crystal, and any on an element, but not those behind its hull of competing phases."]}}